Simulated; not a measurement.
{"formula": "Yb2Mn2O7", "space_group": "Fd-3m", "property": "magnetic ground state among collinear orders", "method": {"name": "r²SCAN+U (U = 1.7 eV on Mn)", "program": "dft", "known_error": "On oxides and halides with a U in our tests, it told rightly whether a magnet has a net moment or is an antiferromagnet in 158 of 184, missed measured ordered moments by 0.3 μB on average, and gave an order to 10 of 11 that really have none."}, "notes": ["The moments are spins alone, and a site's is that within a sphere whose radius is about 0.4 of its atom's shortest bond.", "A label such as O1 counts that element's sites, in the structure's order.", "The values with spin–orbit coupling rest on a further run, with no atom moved and the spins started along c. All the others leave it out.", "r²SCAN binds trivalent Yb too weakly, by about 0.6 eV for each Yb atom beyond its usual error, and divalent YbCl₂ by 0.4, in our tests against measurement. It also puts Yb's filled 4f levels too high, which narrows the gap of a compound of divalent Yb or closes it.", "Beside the open 4f shell of trivalent Ce, Eu or Yb, the gap in r²SCAN+U usually opens at the 4f levels, and was 4 to 8 times too narrow in our tests on five oxides.", "With spin–orbit coupling a gap in r²SCAN+U is usually too narrow, so it needn't be nearer the real one than the gap without."], "caution": "Some of these results are doubtful; see the notes after them.", "values": {"magnetic_order": "ferromagnetic", "kind_of_order_is_decided_in_this_method": true, "net_moment_μB_per_formula_unit": 8.0, "magnetisation_T": 0.79, "site_moments_μB": {"Yb": 0.92, "Mn": 2.69, "O1": 0.05}, "with_spin_orbit": {"sizes_of_spin_moments_μB": {"Yb": 0.85, "Mn": 2.69}, "net_spin_moment_μB_per_formula_unit": 7.84}, "without_it_on_the_same_k_points": {"sizes_of_spin_moments_μB": {"Yb": 0.92, "Mn": 2.69}, "net_spin_moment_μB_per_formula_unit": 8.0}, "list_of_orders": [{"order": "parallel spins", "energy_meV_per_magnetic_atom": 0}, {"order": "spins opposed in 1/4 of the Mn–Mn pairs at 3.47 Å, half at 6.02 Å and 1/4 of the Mn–Yb pairs at 3.47 Å", "energy_meV_per_magnetic_atom": 6.9}, {"order": "spins opposed in 1/3 of the Mn–Mn pairs at 3.47 Å, 2/3 at 6.02 Å and 1/3 of the Mn–Yb pairs at 3.47 Å", "energy_meV_per_magnetic_atom": 9.1}, {"order": "Mn opposed to Yb (spins opposed in none of the Mn–Mn pairs at 3.47 Å, none at 6.02 Å and all of the Mn–Yb pairs at 3.47 Å)", "energy_meV_per_magnetic_atom": 14.3}]}, "measured": ["Measured: saturation moment per atom 0.8364 μB (powder, SQUID saturation magnetisation at 5 K).", "Measured: saturation moment per atom 0.7909 μB (powder, 5 K, magnetization versus field)."], "structure": {"origin_choice": 2, "cell": {"a": 9.825}, "sites": [["Yb", "16c", 0, 0, 0], ["Mn", "16d", 0.5, 0.5, 0.5], ["O", "8a", 0.125, 0.125, 0.125], ["O", "48f", 0.42, 0.125, 0.125]], "relaxed_in": "r²SCAN+U (U = 1.7 eV on Mn)", "starting_structure": "a guess, made by putting other elements into another crystal's structure, and relaxing or resizing it with learned potentials"}, "ground_state": {"method": "r²SCAN+U", "program": "dft", "energy_above_hull_meV_per_atom": 0}, "notes_on_the_results": {"notes": ["By their coarse meshes of k-points, the list's energies can be several meV off.", "This is the lowest state found from ten collinear starts. The list's distances and energies, per Yb or Mn atom, are from rougher runs with fewer k-points, on the structure relaxed from parallel spins. With the full k-points, and relaxed only where that promised a gain, the best other state lies 6.9 meV per Yb or Mn atom higher. The list leaves out further states, from +13.7 up."]}}